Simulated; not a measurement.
{"formula": "Cs2Rb3Br5", "space_group": "C2/m", "property": "point defect", "of": {"defect": "Br vacancy", "site": ["Br", "2d", 0, 0.5, 0.5]}, "method": {"name": "HSE06 supercell at one k-point, with the atoms held where r²SCAN+rVV10 left them after a search in PBEsol, and corrected for its size", "program": "VASP 6.6.1, with our DFT code for the band gap and the permittivities, and pydefect 0.10.1 for the correction", "known_error": "Seven anion vacancies' levels were 0.5 eV from measured ones on average."}, "notes": ["Charges from +1 to −1 were calculated, in a supercell of 50 atoms whose images lie 12.7 Å apart. There, at one mean-value k-point, away from Γ, VASP relaxed nine defect structures with PBEsol, and then, with r²SCAN+rVV10, the best at each charge that the defect held. A relaxation stops, often at its first step in the second functional, once it is predicted to gain under 4 meV more in the first or 8 meV in the second, and that gain is counted. One that runs out of steps may have up to 50 meV left. The size correction (after Kumagai and Oba) uses a static permittivity of 4.7 to 5.9 by axis. Of three sites it is on the one that is lowest at a charge of +1, by 0.45 and 0.70 eV in PBEsol. Its other charges were started only there, and on another site its levels may differ.", "Only the nearest neighbours are listed, so longer bonds may be left out.", "The remaining notes are on the crystal's structure and ground state.", "The gap of a halide in r²SCAN+rVV10 is typically 25 to 35% too narrow, by our tests."], "caution": "Some of these results are doubtful; see the notes after them.", "structure": {"cell": {"a": 17.857, "b": 4.737, "c": 12.73, "beta": 126.7}, "sites": [["Cs", "4i", 0.17, 0, 0.7689], ["Rb", "2a", 0, 0, 0], ["Rb", "4i", 0.3864, 0, 0.6265], ["Br", "2d", 0, 0.5, 0.5], ["Br", "4i", 0.2076, 0, 0.3034], ["Br", "4i", 0.4027, 0, 0.0834]], "relaxed_in": "r²SCAN+rVV10", "starting_structure": "a calculated one from the Alexandria database"}, "values": {"host_band_gap_eV": 5.2, "stable_charges": [1, 0], "transition_levels": [{"charges": "+1/0", "above_valence_band_eV": 4.88, "below_conduction_band_eV": 0.32}]}, "ground_state": {"method": "r²SCAN+rVV10", "program": "our DFT code", "energy_above_hull_meV_per_atom": 54, "magnetic_order": "none"}, "notes_on_the_results": {"notes": ["VASP then ran HSE06 on three of the defect's structures and on the perfect cell, with the atoms held. Those are the states that were stable in r²SCAN or might become so, and the hybrid hasn't tested any other charge. The valence-band top is the perfect cell's highest level, moved by r²SCAN's step from its k-point to the true top, and the gap of 5.2 eV is HSE06's by our DFT code.", "As the Fermi level rises through the gap, the defect's charge goes from +1 to 0. (+1/0) lies 4.88 eV above the valence-band top and 0.32 eV below the conduction-band bottom. No negative state was found to be stable in the gap (though the crossing (0/−1) lies only 0.13 eV inside the conduction band).", "Counting from the valence-band top, the study from r²SCAN+rVV10's energies, in the same gap, has (+1/0) at 4.62 eV.", "At a charge of +1, one Br atom nearby moves 2.2 Å, to lie between two empty sites, and then has 2 Cs at 3.43 Å and 4 Rb at 3.57 to 3.68 Å, while one other Br atom moves 2.2 Å towards the site. At a charge of 0, with one unpaired electron and 53% of the atoms' spin on two Rb, its 2 nearest Rb (at first 3.26 Å away) move about 0.3 Å inwards, and its 4 nearest Cs (at first 3.76 Å away) move about 0.15 Å outwards.", "HSE06 often makes so wide a gap too narrow, by a few tenths of an eV or, in the widest, by over 2 eV, so levels may lie further from one edge or both than is given, and one just inside the true gap may be missed."]}, "run_times": {"this_property": ["Our DFT code, r²SCAN single point, 2 runs (10 atoms): 9 s (24 k-points) and 19 s (108 k-points) on 4 vCPUs (Intel Xeon).", "Our DFT code, r²SCAN single point with band energies (10 atoms, 24 k-points, bands at 74 k-points): 11 s on 16 vCPUs (Intel Xeon).", "Our DFT code, r²SCAN single point with band energies, 2 runs (10 atoms): 12 s (24 k-points, bands at 5 k-points) and 12 s (54 k-points, bands at 4 k-points) on 4 vCPUs (Intel Xeon).", "Our DFT code, HSE06 single point (10 atoms, 24 k-points): 62 s on 16 vCPUs (Intel Xeon).", "Our DFT code, r²SCAN DFPT Γ-point phonons, permittivity and Born charges with their ground state (10 atoms, 24 k-points, further k-points of its own for the field's response): 27 s on 16 vCPUs (Intel Xeon).", "pydefect, finite-size charge corrections, 10 runs: 2 to 3 s each on 4 vCPUs (AMD EPYC), summing to 22 s.", "Its runs, timed or not, include those on the perfect crystal, and the semilocal search for the defect's structures."]}}